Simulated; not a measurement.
{"formula": "Ba2Mg(BO3)2", "space_group": "R-3m", "property": "point defect", "of": {"defect": "Be on B's site"}, "method": {"name": "HSE06 supercell at one k-point, with the atoms held where r²SCAN left them after a search in PBEsol, and corrected for its size", "program": "VASP 6.6.1, with our DFT code for the band gap and the permittivities, and pydefect 0.10.1 for the correction", "known_error": "Only two deep acceptors' levels were checked, which were 0.06 and 0.13 eV deeper than measured; it binds localised holes less deeply than our study in r²SCAN, by up to 2 eV in the widest gaps."}, "notes": ["Charges from +1 to −1 were calculated, in a supercell of 66 atoms whose images lie 9.9 Å apart. There, at one mean-value k-point, away from Γ, VASP relaxed nine defect structures with PBEsol, and then, with r²SCAN, the best at each charge that the defect held. A relaxation stops, often at its first step in the second functional, once it is predicted to gain under 4 meV more in the first or 8 meV in the second, and that gain is counted. One that runs out of steps may have up to 50 meV left. The size correction (after Kumagai and Oba) uses a static permittivity of 10.7 to 12.5 by axis.", "Only the nearest neighbours are listed, so longer bonds may be left out.", "The remaining notes are on the crystal's structure and ground state.", "The gap in r²SCAN is typically 20 to 30% too narrow, by our tests."], "caution": "Some of these results are doubtful; see the notes after them.", "structure": {"cell": {"a": 5.352, "c": 16.563}, "sites": [["Ba", "6c", 0, 0, 0.2238], ["Mg", "3a", 0, 0, 0], ["B", "6c", 0, 0, 0.4101], ["O", "18h", 0.1495, 0.8505, 0.5908]], "relaxed_in": "r²SCAN", "starting_structure": "a measured one from the Crystallography Open Database"}, "values": {"host_band_gap_eV": 6.61, "stable_charges": [0, -1], "further_charges_may_be_stable": true, "transition_levels": [{"charges": "0/-1", "above_valence_band_eV": 0.76, "below_conduction_band_eV": 5.84}]}, "ground_state": {"method": "r²SCAN", "program": "our DFT code", "energy_above_hull_meV_per_atom": 0, "magnetic_order": "none"}, "notes_on_the_results": {"notes": ["VASP then ran HSE06 on three of the defect's structures and on the perfect cell, with the atoms held. Those are the states that were stable in r²SCAN or might become so, and the hybrid hasn't tested any other charge. The valence-band top is the perfect cell's highest level, moved by r²SCAN's step from its k-point to the true top, and the gap of 6.6 eV is HSE06's by our DFT code.", "As the Fermi level rises through the gap, the defect's charge goes from 0 to −1. (0/−1) lies 0.76 eV above the valence-band top and 5.84 eV below the conduction-band bottom. No positive state was found to be stable in the gap (but no starting structure put a second hole into the first one's distortion).", "Counting from the valence-band top, the study from r²SCAN's energies, in the same gap, has (0/−1) at 1.33 eV. That study's energy at a charge of 0 isn't plain r²SCAN's, whose self-interaction tends to spread a carrier. The trapped hole's energy is taken from its orbital, as calculated in the same structure without that carrier.", "At a charge of −1, it has 3 O at 1.54 Å, where B had 3 O at 1.39 Å. At a charge of 0, with one unpaired electron and 92% of the atoms' spin on two O, it has 3 O at 1.48 to 1.53 Å, where B had 3 O at 1.39 Å.", "With self-interaction taken out, the study in r²SCAN traps a hole 1.33 eV from the valence-band top, at a charge of 0. Methods can differ by half an eV or more on such a carrier, even on one structure.", "HSE06 often makes so wide a gap too narrow, by a few tenths of an eV or, in the widest, by over 2 eV, so levels may lie further from one edge or both than is given, and one just inside the true gap may be missed."]}, "run_times": {"this_property": ["Our DFT code, r²SCAN single point (11 atoms, 108 k-points): 3 s on 4 vCPUs (AMD EPYC 9R45).", "Our DFT code, HSE06 single point with band energies (11 atoms, 50 k-points, bands at 1 k-point): 16 s on 16 vCPUs (AMD EPYC).", "Our DFT code, r²SCAN single point with band energies (11 atoms, 196 k-points, bands at 4 k-points): 7 s on 4 vCPUs (AMD EPYC).", "Our DFT code, r²SCAN DFPT Γ-point phonons, permittivity and Born charges with their ground state (11 atoms, 108 k-points, further k-points of its own for the field's response): 48 s on 4 vCPUs (Intel Xeon 6975P-C).", "pydefect, finite-size charge corrections, 13 runs: 1 to 6 s each on 4 vCPUs, summing to 31 s.", "Its runs, timed or not, include those on the perfect crystal, and the semilocal search for the defect's structures."]}}